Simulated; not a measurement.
{"property": "capture of carriers at a defect's level", "host": "zinc-blende InP", "formula": "InP", "space_group": "F-43m", "defect": "Au on a site of In", "symbol": "Au_In", "level": "(-1/-2)", "series": ["Capture at the levels of Au_In in zinc-blende InP", "Capture at the (-1/-2) level of Au_In in zinc-blende InP, alone and with a neighbouring defect", "Capture at the (-1/-2) level of defects on a site of In in zinc-blende InP", "Capture at the (-1/-2) level of Au on a cation's site, in several hosts"], "method": "Every value is calculated by DFT, and not measured, in our plane-wave PAW DFT code. Each is under its method's name: the screened hybrid HSE06; DD-r²SCAN, which is r²SCAN with a share of 1/ε∞ = 0.103 of unscreened exact exchange; the middle-range hybrid HISS; or plain r²SCAN, whose gap is too narrow. The cell has 216 sites, on r²SCAN's lattice, with one mean-value k-point and smooth cutoffs centred on 330 eV (HSE06 and HISS) and 420 eV (DD-r²SCAN and r²SCAN). Each charge's start came from a search of many sites, shapes and spins in r²SCAN and HSE06. HSE06 relaxed those starts. To find two states that a downhill path joins, one charge's structure is then given the other charge and relaxed. Each method relaxed both states at those spins, and followed each along the line through the minima, with closed shells kept unpolarised. Lower electronic states were searched for at both minima's structures, and not at the other points. The points take a looser SCF tolerance than the default, which moved a test's energy by under 0.2 meV. Where the carrier leaves its orbital on the defect, the difference of the two curves is extended as a straight line. Levels have Kumagai and Oba's correction (Phys. Rev. B 89, 195205), and count from that method's own band edges. The ions beyond the cell are added, as a second vibration that a point charge displaces, to the relaxation energies, Huang–Rhys factors, light, barriers and cross-sections. Cross-sections follow Alkauskas, Yan and Van de Walle (Phys. Rev. B 90, 075202), on each method's anharmonic curves. All take HSE06's electron–phonon coupling with the bands within 26 meV of the edge, uncorrected for the cell's charge, and a point charge's Sommerfeld factor at HSE06's harmonic mean mass. That analysis is by our own code. There is no spin–orbit coupling, dispersion term, vibrational entropy or narrowing of the gap by vibrations.", "lab_check": {"result": "This kind missed most of the marks that were set before it was compared with measurements. Only its levels passed. The figures are HSE06's, mostly for Si, Ge and GaN, and no gate oxide or silicon nitride was checked.", "levels": "Passed in HSE06 and DD-r²SCAN, and missed in the other two. 55 of 57 were found, and missed by 0.13 eV on average (10% of the gap), and by up to 0.67. DD-r²SCAN's missed by 0.13, HISS's by 0.18 and r²SCAN's by 0.28. Differences within a host missed by 0.14 eV, which is 90% of their mean size, though those over 0.2 eV had the right sign in 93% of pairs. The only three in oxides (Ga₂O₃ and ZnO) were all about 0.4 eV too shallow (34 to 71% of their depth). HSE06's gaps of GaN and AlN are 8% too narrow, and the other hybrids' 5 to 16% too wide. Oxides' gaps may be further off.", "relaxation_energies": "Missed. 20 were too large by 0.17 eV on average (53% of the measured mean), as an offset and not a factor, and the other hybrids' were larger still. In GaN about 0.07 eV of that comes from how the measured ones are defined. Changes within a host were good to 28%, and those over 0.1 eV had the right sign in 96% of pairs. Ten phonon energies were 37% too low, largely as they leave out the ions beyond the cell.", "light": "Missed. All 16 energies were too low, by 0.45 eV on average (17%; DD-r²SCAN's missed by 12% and HISS's by 11%) and by up to 1.3 in ZnO, though changes over 0.2 eV within a host all had the right sign. Ten widths in GaN were within 11% on average, but their order was unreliable.", "cross_sections": "Missed badly. 30 of 44 got a value. The 16 that release under three times their relaxation energy were off by a median factor of 10, and by up to 10⁵. The other 14 were off by a median factor of about 6,000, and by up to 10¹⁰ or more, nearly all too low, as were all 7 at attractive centres.", "barriers": "Missed. The cross-sections' own had a value for only 11, which missed by 0.02 eV on average, or as much as their size. Of the 16 classical barriers on the curves, 8 were under 0.1 eV, and the rest were 0.12 to 2.3 eV. So a high barrier or a small cross-section here doesn't show that the real capture is slow."}, "known_error": "A random sample, of 69 levels of 25 defects, was repeated in HSE06 in a cell about twice as large, at one k-point. In gaps over 2 eV the levels moved by 0.3% of the gap on average, the relaxation energies by 1.5% of their mean and the barriers by 5% of theirs. In narrower gaps those were 1.3%, 7% and 27%, the last mostly in a few cases. Cross-sections typically moved under twofold, but at worst by over 10⁵ (in Ge). By the later, fuller set of those repeats, about one in nine distances between the minima, and one in seven Huang–Rhys factors, moved by 10% or more. Searching 26 crossings in all coordinates changed their barriers by about 20% of their mean, and lowered 5 by over 0.1 eV. In a small cell, VASP's HSE06 repeated 172 sums of the two relaxation energies to 0.3% of their mean in the wider gaps, and to 0.5% in the narrower. In one more it ended in another electronic state, and was 55% higher. A barrier that rests on an extended curve is rough. Searching 47 defects again, with three times the random moves, found a state that was over 0.1 eV lower at 5 of their 154 stable charges (3%), all in oxides.", "definitions": "Q is the mass-weighted distance along the straight line from the higher charge's minimum (x = 0) to the lower's (x = 1). A charge's relaxation energy is its energy at the other's structure above its own minimum. Its phonon energy is from the cell's curvature along Q about that minimum, and its Huang–Rhys factor counts the phonons in its relaxation. A barrier on the curves is the least classical energy at which the two states meet, with the carrier at its band's edge. Tunnelling or a crossing off the line can make a real activation energy far lower, and a repulsive centre's field adds to it. Marcus's is (released − λ)²/4λ, for the mean relaxation energy λ, where the two are within twofold. A capture is inverted if it releases more than the final charge's relaxation energy. Light's energies are vertical ones, between the level and that band's edge. They're given where they lie in the gap and both charges keep the carrier on the defect, and don't show that it glows. A width is at half height, for a Gaussian. It takes one vibration along the line for all those in the cell, and so is narrower than they would give wherever soft and stiff ones both take part. A cross-section is for direct capture by many phonons alone, into one final structure, and is the coefficient over √(3kT/m), with the density-of-states mass. It leaves out capture through excited or hydrogen-like states, other vibrations, Auger capture and light, so a real one can be far larger. The carrier is taken to be in its band, though many oxides trap holes by themselves. A host's atom between the sites, with an empty site beside it, has sometimes just swung aside by about 1 Å, with its bonds whole. A small v is a vacancy.", "notes_with_values_in_HSE06_unless_they_name_another_method": ["Some of these results are doubtful; see the notes after them."], "band_gap_eV": {"HSE06": 1.35, "DD-r²SCAN": 1.48, "HISS": 1.73, "r²SCAN": 1.03}, "level_above_valence_band_eV": {"HSE06": 0.84, "DD-r²SCAN": 0.9, "HISS": 0.98, "r²SCAN": 0.69}, "distance_between_the_minima_u½Å": {"HSE06": 2.59, "DD-r²SCAN": 2.58, "HISS": 2.53, "r²SCAN": 2.45}, "longest_move_of_an_atom_Å": {"HSE06": 0.08, "DD-r²SCAN": 0.08, "HISS": 0.07, "r²SCAN": 0.07}, "part_of_each_relaxation_energy_from_ions_beyond_the_cell_eV": 0.03, "states": [{"charge": -1, "net_spin_μB": 1, "structure_in_HSE06": "One Au lies on a 4-fold site of In, with 4 P at 2.45 to 2.48 Å.", "relaxation_energy_eV": {"HSE06": 0.14, "DD-r²SCAN": 0.14, "HISS": 0.16, "r²SCAN": 0.11}, "phonon_energy_meV": {"HSE06": 12, "DD-r²SCAN": 12, "HISS": 13, "r²SCAN": 11}, "Huang_Rhys_factor": {"HSE06": 10.0, "DD-r²SCAN": 9.8, "HISS": 11.0, "r²SCAN": 8.4}}, {"charge": -2, "net_spin_μB": 0, "structure_in_HSE06": "One Au lies on a 4-fold site of In, with 4 P at 2.45 to 2.46 Å.", "relaxation_energy_eV": {"HSE06": 0.14, "DD-r²SCAN": 0.14, "HISS": 0.16, "r²SCAN": 0.12}, "phonon_energy_meV": {"HSE06": 12, "DD-r²SCAN": 12, "HISS": 13, "r²SCAN": 11}, "Huang_Rhys_factor": {"HSE06": 10.0, "DD-r²SCAN": 10.0, "HISS": 11.0, "r²SCAN": 8.8}}], "electron_capture": {"reaction": "Au_In(-1) + e⁻ → Au_In(-2)", "centre": "repulsive", "energy_released_eV": {"HSE06": 0.51, "DD-r²SCAN": 0.58, "HISS": 0.74, "r²SCAN": 0.34}, "barrier_on_the_curves_eV": {"HSE06": 0.24, "DD-r²SCAN": 0.35, "HISS": 0.57, "r²SCAN": 0.1}, "Marcus's_barrier_eV": {"HSE06": 0.24, "DD-r²SCAN": 0.36, "HISS": 0.54, "r²SCAN": 0.11}, "emitted_light_eV": {"HSE06": 0.37, "DD-r²SCAN": 0.44, "HISS": 0.58, "r²SCAN": 0.22}, "its_width_at_0_K_eV": {"HSE06": 0.12, "DD-r²SCAN": 0.12, "HISS": 0.13, "r²SCAN": 0.11}, "absorbed_light_that_frees_the_carrier_eV": {"HSE06": 0.65, "DD-r²SCAN": 0.72, "HISS": 0.9, "r²SCAN": 0.46}, "doubts_on_the_cross_section": "In HSE06 the capture releases over three times its relaxation energy, where one vibration gives far too little, and other routes usually take over.", "direct_multiphonon_cross_section_at_300_K_cm²": {"HSE06": 9.8e-20, "DD-r²SCAN": 5.1e-21, "HISS": 2.1e-23, "r²SCAN": 4.8e-18}, "its_range_among_the_hybrids_in_decades": 3.7, "in_HSE06": {"coupling_eV_per_u½Å": 0.0026, "coupling_taken_at": "Au_In(-2)", "Sommerfeld_factor_at_300_K": 0.18, "coefficient_at_300_K_cm³_per_s": 4e-12, "cross_section_cm²": {"150 K": 2.5e-21, "450 K": 7.4e-19}, "its_activation_energy_near_300_K_eV": 0.14}}, "hole_capture": {"reaction": "Au_In(-2) + h⁺ → Au_In(-1)", "centre": "attractive", "energy_released_eV": {"HSE06": 0.84, "DD-r²SCAN": 0.9, "HISS": 0.98, "r²SCAN": 0.69}, "barrier_rests_on_an_extended_curve_in": "HSE06, DD-r²SCAN, HISS and r²SCAN", "barrier_on_the_curves_eV": {"HSE06": 0.95, "DD-r²SCAN": 1.17, "HISS": 1.16, "r²SCAN": 0.79}, "Marcus's_barrier_eV": {"HSE06": 0.85, "DD-r²SCAN": 1.04, "HISS": 1.08, "r²SCAN": 0.69}, "emitted_light_eV": {"HSE06": 0.7, "DD-r²SCAN": 0.76, "HISS": 0.83, "r²SCAN": 0.57}, "its_width_at_0_K_eV": {"HSE06": 0.12, "DD-r²SCAN": 0.11, "HISS": 0.13, "r²SCAN": 0.11}, "absorbed_light_that_frees_the_carrier_eV": {"HSE06": 0.98, "DD-r²SCAN": 1.04, "HISS": 1.14, "r²SCAN": 0.81}, "doubts_on_the_cross_section": "In HSE06 the capture releases over three times its relaxation energy, where one vibration gives far too little, and other routes usually take over. An attractive centre often captures much faster through its hydrogen-like states.", "direct_multiphonon_cross_section_at_300_K_cm²": {"HSE06": 4.1e-23, "DD-r²SCAN": "under 1e-24", "HISS": "under 1e-24", "r²SCAN": 3.5e-21}, "in_HSE06": {"coupling_eV_per_u½Å": 0.013, "coupling_taken_at": "Au_In(-1)", "Sommerfeld_factor_at_300_K": 11.0, "coefficient_at_300_K_cm³_per_s": 5.8e-16, "cross_section_cm²": {"150 K": "under 1e-24", "450 K": 4.2e-21}, "its_activation_energy_near_300_K_eV": 0.29}}, "agreement_between_methods": {"the_level_lies": {"in the gap's upper half": "HSE06, DD-r²SCAN, HISS and r²SCAN"}, "the_lower_barrier_on_the_curves_is": {"the electron's": "HSE06, DD-r²SCAN, HISS and r²SCAN"}, "the_electron's_capture_is": {"inverted": "HSE06, DD-r²SCAN, HISS and r²SCAN"}, "the_hole's_capture_is": {"inverted": "HSE06, DD-r²SCAN, HISS and r²SCAN"}, "range_of_λ_among_the_hybrids_as_percent_of_its_mean": 14}, "atoms_in_HSE06": {"orbital_that_takes_the_carrier": "By Löwdin's projections at x = 0.5 and one k-point, which can make like atoms differ, it has 29% on P4 (mostly p), 18% on Au1 (mostly d), 8% on P1 (mostly p) and 7% on P2 (mostly p), and 8% on the half of the atoms that is furthest from the defect.", "bonds_and_near_distances_that_change_most_Å_from_-1_to_-2": ["In3–P4 2.565 → 2.514", "In4–P4 2.564 → 2.514", "In1–P1 2.556 → 2.514", "P2–In2 2.555 → 2.514", "In5–P4 2.545 → 2.515", "P5–In6 2.566 → 2.547"], "columns": "atom | place at x = 0, in Å from the defect's middle | move to x = 1, in Å | moments at x = 0 and 1, in μB | Bader charges likewise", "nearest_atoms": ["Au1 | 0.00 0.00 0.00 | -0.05 -0.03 0.03 | 0.23 0.00 | -0.14 -0.19", "P1 | 1.33 1.39 1.52 | 0.04 0.01 -0.07 | 0.07 0.00 | -0.76 -0.78", "P2 | 1.33 -1.52 -1.39 | 0.04 0.07 -0.01 | 0.07 0.00 | -0.76 -0.78", "P3 | -1.49 1.40 -1.40 | 0.02 -0.01 0.01 | 0.02 0.00 | -0.80 -0.77", "P4 | -1.40 -1.44 1.44 | -0.07 -0.01 0.00 | 0.25 0.00 | -0.68 -0.78", "In1 | 2.83 2.87 0.07 | 0.04 0.01 0.01 | 0.02 0.00 | 0.97 0.97", "In2 | 2.83 -0.07 -2.87 | 0.03 -0.01 -0.01 | 0.02 0.00 | 0.97 0.97", "In3 | -2.93 -2.93 0.02 | -0.03 -0.01 0.06 | 0.02 0.00 | 0.97 0.97", "In4 | -2.93 -0.02 2.93 | -0.03 -0.06 0.01 | 0.02 0.00 | 0.97 0.97", "In5 | -0.04 -2.96 2.96 | -0.07 0.02 -0.02 | 0.01 0.00 | 0.97 0.97", "P5 | -4.44 -4.43 1.49 | -0.04 -0.04 0.01 | 0.03 0.00 | -0.98 -0.99", "In6 | -5.94 -5.92 0.03 | -0.02 -0.02 0.00 | 0.00 0.00 | 0.98 0.98"]}, "curves_in_HSE06": {"columns": "x | Q in u½Å | the cell's energy in eV above its own minimum, of Au_In(-1) | of Au_In(-2). Brackets mark a point that the curve leaves out, as one charge's electrons are changing their state there or before it, and a dash one that wasn't obtained.", "points": ["-4.89 | -12.67 | 2.586 | 3.624", "-3.55 | -9.21 | 1.392 | 2.244", "-2.31 | -5.99 | 0.597 | 1.224", "-1.12 | -2.90 | 0.140 | 0.513", "0.00 | 0.00 | 0.000 | 0.117", "0.25 | 0.65 | 0.007 | 0.066", "0.50 | 1.30 | 0.028 | 0.029", "0.75 | 1.94 | 0.063 | 0.007", "1.00 | 2.59 | 0.111 | 0.000", "2.09 | 5.41 | (0.310) | 0.143", "3.23 | 8.36 | – | 0.605", "4.37 | 11.32 | – | 1.404", "5.57 | 14.42 | – | 2.602"]}, "host_crystal": {"primitive_cell_Å": ["2.9534 -2.9534 0.0000", "-2.9534 0.0000 -2.9533", "2.9534 2.9534 0.0000"], "supercell_matrix": [[-3, -6, -3], [-3, 0, 3], [-3, 0, -3]], "nearest_image_Å": 17.7, "means_over_directions_in_r²SCAN": {"optical_permittivity": 9.74, "static_permittivity": 12.7, "mean_longitudinal_optical_phonon_meV": 42}, "masses_of_one_band_and_valley_in_HSE06": {"electron": {"density_of_states": 0.081, "harmonic_mean": 0.081}, "hole": {"density_of_states": 0.68, "harmonic_mean": 0.17}}}, "notes_on_the_results": {"notes_with_values_in_HSE06_unless_they_name_another_method": ["In this host bonds that should be equal can come out slightly unequal. "]}, "run_times": ["HSE06 relaxation and search for lower electronic states in our DFT code, 3 runs (216 atoms): 33 to 60 s each on one H100.", "HSE06 in our DFT code: both charges' relaxations, the points of both curves, and the searches for lower electronic states (216 atoms): 390 s on one H100.", "HSE06 relaxation of the perfect supercell, and band edges in the primitive cell, in our DFT code (216 atoms): 14 s on one H100.", "HSE06 electron–phonon couplings with the band edges in our DFT code (216 atoms): 254 s on one H100.", "DD-r²SCAN in our DFT code: both charges' relaxations, the points of both curves, and the searches for lower electronic states (216 atoms): 522 s on one H100.", "DD-r²SCAN relaxation of the perfect supercell, and band edges in the primitive cell, in our DFT code (216 atoms): 22 s on one H100.", "HISS in our DFT code: both charges' relaxations, the points of both curves, and the searches for lower electronic states (216 atoms): 438 s on one H100.", "HISS relaxation of the perfect supercell, and band edges in the primitive cell, in our DFT code (216 atoms): 26 s on one H100.", "r²SCAN in our DFT code: both charges' relaxations, the points of both curves, and the searches for lower electronic states (216 atoms): 3,559 s on 32 vCPUs (AMD EPYC 9755).", "r²SCAN relaxation of the perfect supercell, and band edges in the primitive cell, in our DFT code (216 atoms): 84 s on 32 vCPUs (Intel Xeon)."]}